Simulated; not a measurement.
{"step": "Ni(CO)4* → Ni(CO)3* + CO*", "face": "Ni₂Al₃(10-11)", "about": "Part of a network of reactions for the thermal atomic layer deposition of Ni2Al3 on itself. The slab was cut from the crystal at rev-vdW-DF2's lattice (a = 4.023, c = 4.895 Å), and is 8.5 Å thick, with its lowest 56% of atoms held and Al outermost. In rev-vdW-DF2 it had the lowest surface energy of 27 endings of 9 low-index faces that aren't polar, each in its smallest cell, at chemical potentials midway between those of the film's equilibria with its two neighbouring solids. In rev-vdW-DF2's tests of this slab with Cl, CO and an adatom, a finer k-mesh than the energies' moved an energy of adsorption by up to 0.01 eV (0.9%), a wider cell (where the site was the same) by 0.01 eV (0.9%), and more held layers by 0.04 eV (2.9%), where the percentages are of those energies' mean size.", "method": "Plane-wave PAW DFT in our DFT code. rev-vdW-DF2 made the structures and vibrations, from starts that learned potentials proposed, and r²SCAN+rVV10, optB88-vdW and RPBE are single points on those structures. optB88-vdW is close kin to rev-vdW-DF2, so their agreement shows little, and RPBE has no dispersion, so it binds large fragments too weakly. A star marks what is adsorbed. Each fragment is alone in its cell on a clean face, where a film that grows is crowded and rough. Energies are electronic, with no zero-point energy unless they say so. The slab is Al60Ni30, with its lowest 50 atoms held, in a cell of 1.21 nm² by 27.5 Å, with a dipole correction. Its k-mesh is 2×2 shifted for structures and 3×3 for energies, which are extrapolated from a Gaussian smearing of 0.2 eV. Each energy had a search for lower electronic states. rev-vdW-DF2's also tested for a magnet, and the other methods have spin only where it found one. Wavenumbers are with the slab held still, so by the reduced mass the stretch of a bond to one of its atoms is too low, by up to about half where that atom is much the lighter. Reactants and products are each at their lowest found, and apart, from runs that aren't among those timed here. For a metal complex that any cycle doses, a whole silane, H2, O2, O3 and N2O, that is only among the forms in which it lands from the gas. Free molecules and solids were relaxed in rev-vdW-DF2 too, in cells and meshes of their own, and each method has one cutoff for them and the slab. Atoms count as bonded within 1.22 times the sum of their covalent radii plus 0.1 Å, and hollows of different stacking aren't told apart.", "search": "The learned potential PET-MAD began 18 scans and 40 guesses with the bonds half made, and refined the lowest, which it also tried at 24 other places. Another learned potential climbed from 32 copies of the lowest tops. DFT tried 4 of the lowest paths, and a lower one may exist. Moves between sites and conformers are taken to be faster than the step. One calculator jumped between all these structures, which is the likely cause of any warning on its trajectory's energy.", "known_errors": ["Against 15 barriers of small molecules on Ru, Rh, Ir and NiAl, derived from measurements (three are those of functionals that match molecular beams, one of them RPBE), the mean absolute error was 0.41 eV (46% of the mean size) in rev-vdW-DF2, 0.50 (55%) in r²SCAN+rVV10, 0.35 (39%) in optB88-vdW and 0.16 (18%) in RPBE. On average rev-vdW-DF2 put the 7 from the gas 0.56 eV (77%) too low, the 5 splittings on the surface 0.29 eV (31%) too low and the 3 recombinations 0.28 eV (22%) too high. In rev-vdW-DF2, 29 differences between them of over 0.2 eV (0.87 on average) were 58% off, and 86% had the right sign. So rev-vdW-DF2 missed our pass mark (0.2 eV and 25%, with differences under 50% off and 85% right in sign). RPBE met it. Trends between faces are barely tested. No measured case had a halogen, a precursor or a large ligand, or was on Mo or a silicide.", "In all 26 whole reactions that were checked against tabulated enthalpies (of metal halides, carbonyls and RuO₄), all four methods put the way from the gaseous precursor to the film too far uphill, by a mean 1.6 to 1.9 eV a molecule (47% to 57% of the mean size). Their spread doesn't show this error, and how it's shared among the steps is unknown.", "A random 162 steps were searched again on PET-MAD alone, about three times as hard and from another seed. In rev-vdW-DF2 its top was over 0.1 eV lower (about 14% of a typical barrier) in 24, and that much higher in 11. Only 10 of the lower ones were converged saddles that lead to the products, and those were at most 0.5 eV lower.", "As a test of the program alone, VASP made r²SCAN+rVV10 single points on the same structures for 1099 steps of smaller fragments without spin. Its barriers differed from our DFT code's by a mean 0.004 eV (0.6% of their mean size), and by at most 0.03."], "outcome": "The top is a saddle that was converged on DFT's forces, with a negative curvature along its mode. DFT relaxations from its two sides gave the structures before and after it. Those could stop at 0.05 eV/Å, so either may be a shelf and no true minimum.", "top_above_the_reactants_eV": {"r²SCAN+rVV10": 0.19, "optB88-vdW": 0.26, "RPBE": 0.23}, "top_above_the_free_molecule_eV": {"r²SCAN+rVV10": -2.27, "optB88-vdW": -2.08, "RPBE": -0.14, "signs": "agree"}, "reaction_energy_eV": {"rev-vdW-DF2": -0.7, "r²SCAN+rVV10": -0.89, "optB88-vdW": -0.61, "RPBE": -0.83, "range": "0.28 eV, 37% of their mean size (0.28 eV without RPBE)", "signs": "agree"}, "rates": {"about": "By transition-state theory, at kT/h over the highest in free energy of the top and the two sides, with no tunnelling, diffusion or count of equivalent paths. Where two fragments meet, a constant is per site, and is to be multiplied by both coverages. The adsorbate's atoms vibrate harmonically on a rigid slab, with imaginary modes and those under 50 cm⁻¹ raised to that, which understates the entropy of what is loosely bound.", "°C": [200, 300, 400], "forward": {"rev-vdW-DF2_zero_point_change_to_the_top_eV": -0.03, "rev-vdW-DF2_prefactor_over_the_top_at_300_°C_per_s": "1.1e+12", "log10_rate_constant_per_s": {"rev-vdW-DF2": [9.8, 10.2, 10.5], "r²SCAN+rVV10": [10.3, 10.7, 10.9], "optB88-vdW": [9.5, 10.0, 10.3], "RPBE": [9.9, 10.3, 10.6], "range": [0.8, 0.7, 0.6], "range_without_RPBE": [0.8, 0.7, 0.6]}}, "backward": {"rev-vdW-DF2_zero_point_change_to_the_top_eV": 0.0, "rev-vdW-DF2_prefactor_over_the_top_at_300_°C_per_s": "1.1e+12", "log10_rate_constant_per_s": {"rev-vdW-DF2": [2.1, 3.8, 5.0], "r²SCAN+rVV10": [0.6, 2.6, 4.0], "optB88-vdW": [2.8, 4.4, 5.5], "RPBE": [0.8, 2.8, 4.1], "range": [2.2, 1.8, 1.5], "range_without_RPBE": [2.2, 1.8, 1.5]}}, "from_the_gas": {"about": "Of an ideal gas that is trapped at every collision, and then either leaves or takes this step, on 15 sites a nm².", "collisions_per_site_and_s_at_10_Pa": [6200.0, 5600.0, 5200.0], "log10_chance_per_collision": {"rev-vdW-DF2": [0.0, 0.0, 0.0], "r²SCAN+rVV10": [0.0, 0.0, 0.0], "optB88-vdW": [0.0, 0.0, 0.0], "RPBE": [-5.4, -5.7, -5.9], "range": [5.4, 5.7, 5.9], "range_without_RPBE": [0.0, 0.0, 0.0]}}}, "in_rev-vdW-DF2": {"apart": {"Ni(CO)4*": "Ni to 1 Al; C to 2 Al (×2); O to 2 Al (×2)", "Ni(CO)3*": "Ni to 4 Al; C to 4 Al; O to 2 Al", "CO*": "C to 4 Al; O to 2 Al"}, "along_the_path": {"before": {"eV_against_the_top_on_the_structures_mesh": -0.23, "parting_Ni1–C8_Å": 2.0, "bonded": "Ni to 1 Al; O to 1 Al; C to 2 Al (×2); O to 2 Al (×2)"}, "top": {"eV_against_the_top_on_the_structures_mesh": 0.0, "parting_Ni1–C8_Å": 2.79, "bonded": "Ni to 2 Al; O to 1 Al; C to 4 Al (×2); O to 2 Al (×2)"}, "after": {"eV_against_the_top_on_the_structures_mesh": -0.14, "parting_Ni1–C8_Å": 3.94, "bonded": "Ni to 1 Al; O to 1 Al; C to 4 Al (×2); O to 2 Al (×2)"}}, "at_the_top": {"bonds_to_the_slab_Å": {"Ni1–Al(s)": [2.6, 2.69], "O3–Al(s)": [2.03], "C4–Al(s)": [1.96, 2.03, 2.31, 2.34], "O5–Al(s)": [1.88, 1.92], "C8–Al(s)": [1.93, 1.99, 2.29, 2.38], "O9–Al(s)": [1.94]}, "own_bonds_Å": {"Ni1–C2": 1.72, "C2–O3": 1.21, "Ni1–C4": 1.97, "C4–O5": 1.48, "Ni1–C6": 1.79, "C6–O7": 1.15, "C8–O9": 1.46}, "bader_charge_e": -6.0, "bader_charges_e": {"Ni1": 0.4, "C2": 0.59, "O3": -1.32, "C4": -1.42, "O5": -1.35, "C6": 0.94, "O7": -1.11, "C8": -1.36, "O9": -1.35}, "work_function_eV": {"clean": 3.87, "with_it": 4.58}, "largest_move_of_a_slab_atom_Å": 0.23, "wavenumbers_cm-1": "38i 30 44 87 109 128 176 214 320 333 339 355 366 377 382 396 410 450 474 500 538 564 575 858 886 1653 2020", "structure_Å": "Ni1 0.00 0.00 2.23; C2 -0.55 -1.63 2.25; O3 -0.94 -2.75 2.03; C4 -0.57 1.37 0.94; O5 -0.91 2.75 1.35; C6 0.63 1.00 3.58; O7 1.03 1.65 4.43; C8 2.40 -0.47 0.88; O9 3.73 -0.16 1.39; Al(s) 1.05 0.65 -0.06; Al(s) -1.61 -0.04 0.07; Al(s) -1.14 -3.06 0.03; Al(s) -2.31 2.65 0.05; Al(s) 0.33 3.31 0.06; Al(s) 4.44 -1.39 0.07; Al(s) 3.72 1.22 0.07; Al(s) 1.75 -2.04 -0.02"}}, "doubts": ["Some of these results are doubtful; see the notes after them."], "notes_on_the_results": {"doubts": ["Ni(CO)3* is 0.18 eV higher in rev-vdW-DF2 in the lowest pose found with no bond past the usual limit."]}, "run_times": ["a search for a fragment's poses with the learned potential PET-MAD (99 atoms): 1,431 s on 16 vCPUs (Intel Xeon).", "a search for a step's saddles with the learned potential PET-MAD (99 atoms): 1,680 s on 16 vCPUs (Intel Xeon).", "rev-vdW-DF2 search for a saddle and its ends in our DFT code, with the learned potential PET-MAD choosing the steps, 2 runs (99 atoms): 460 to 951 s each on 16 vCPUs (AMD EPYC).", "rev-vdW-DF2 relaxation of a slab in our DFT code (90 atoms): 31 s on 16 vCPUs (AMD EPYC).", "rev-vdW-DF2 single point on a slab in our DFT code, with a search for lower electronic states, 3 runs (90 to 99 atoms): 22 to 587 s each on 16 vCPUs (AMD EPYC, Intel Xeon).", "r²SCAN+rVV10 single point on a slab in our DFT code, with a search for lower electronic states, 2 runs (90 to 99 atoms): 209 to 369 s each on 16 vCPUs (Intel Xeon).", "optB88-vdW single point on a slab in our DFT code, with a search for lower electronic states, 2 runs (90 to 99 atoms): 123 to 178 s each on 16 vCPUs (Intel Xeon).", "RPBE single point on a slab in our DFT code, with a search for lower electronic states, 2 runs (90 to 99 atoms): 93 to 205 s each on 16 vCPUs (Intel Xeon).", "searches for saddles and their ends with a learned potential, and not DFT (99 atoms): 41 s on one shared H100.", "rev-vdW-DF2 force constants of an adsorbate by finite differences in our DFT code, 2 runs (99 atoms): 415 to 929 s each on 16 vCPUs (AMD EPYC, Intel Xeon)."]}